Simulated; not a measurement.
{"formula": "AgCu2F4", "space_group": "C2/c", "property": "Bader charges", "method": {"name": "r²SCAN+U (U = 3 eV on Cu), with Bader's analysis of the density", "program": "our DFT code", "known_error": "In our tests on over 100 crystals, our DFT code's and VASP's mean charges of an element differed by 0.01 e in the median, and by about 0.3 e at most, in perchlorates, where our DFT code's match a calculation with all the electrons."}, "notes": ["Sites are numbered by element in the order of the structure's list, and are given only where an element's atoms differ by 0.05 e or more.", "A Bader charge is not an oxidation state: in a salt it's usually smaller, and in an alloy it also counts how the atoms share the space.", "Our own script averages the atoms' charges, and gives any maximum of the density on a bond between two like atoms of a non-metal or metalloid to those atoms.", "The remaining notes are on the crystal's structure and ground state.", "In our tests on five chlorides and bromides, the gap in r²SCAN with a U was up to 1.5 eV too narrow. We have tested no fluoride, whose gap may be several eV too narrow.", "r²SCAN+U can choose the wrong magnetic order, or give one to a crystal that really has none.", "Where Cu is beyond divalent, the gap and the moments can be false: r²SCAN with a U gave both to LaCuO₃, whose films are paramagnetic metals (Wang et al., arXiv:2504.07369, 2025).", "With a U, an order of the d orbitals can distort a crystal far more than it really does."], "caution": "The crystal's structure or ground state is in some doubt; see the notes after the results.", "values": {"mean_charges_e": {"Ag": 0.81, "Cu": 1.07, "F": -0.74}, "charges_of_unlike_sites_e": {"Cu1": 0.78, "Cu2": 1.36}, "mean_basin_volumes_Å3": {"Ag": 17.9, "Cu": 10.8, "F": 11.8}}, "structure": {"cell": {"a": 7.606, "b": 10.49, "c": 5.205, "beta": 123.22}, "sites": [["Ag", "4e", 0, 0.3864, 0.25], ["Cu", "4a", 0, 0, 0], ["Cu", "4c", 0.25, 0.25, 0], ["F", "8f", 0.1001, 0.2001, 0.5834], ["F", "8f", 0.2182, 0.4242, 0.8651]], "relaxed_in": "r²SCAN+U (U = 3 eV on Cu)", "starting_structure": "a calculated one from the Alexandria database"}, "ground_state": {"method": "r²SCAN+U", "program": "our DFT code", "energy_above_hull_meV_per_atom": 140, "magnetic_order": "antiferromagnetic", "kind_of_order_is_decided_in_this_method": false}, "notes_on_the_results": {"notes": ["The remaining notes are on the crystal's structure and ground state.", "The crystal's relaxation began in space group I4_1/a with 14 atoms in the primitive cell, and didn't keep that symmetry.", "The magnetic order is undecided, since a start with parallel spins from this structure ends lower.", "Against the structure on which the magnetic orders were first compared, the lowest one's relaxation strains the crystal by up to 15.6% and shifts atoms by up to 0.25 Å.", "Relaxed from the crystal's structure, a start with parallel spins ends as low or lower, so the magnetic order is in doubt."]}, "run_times": {"this_property": ["Our DFT code, r²SCAN+U single point with Bader charges (28 atoms, 288 k-points, spin-polarised): 2.5 min on 16 vCPUs (AMD EPYC)."]}}